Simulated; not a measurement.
{"formula": "MnIn2Zr2S6", "space_group": "C2/m", "property": "electronic permittivity and Born charges", "method": {"name": "HSE06 perturbation theory, with the ions held, on the structure from r²SCAN, in its magnetic order", "program": "dft", "known_error": "In our tests of HSE06 on 15 magnetic insulators, beside four in which it gave no value or didn't finish, the electronic permittivity was typically 6% from the measured one, and no crystal's mean error was much over 10%, except in two compounds of Eu, whose values were 20 and 51% too high."}, "notes": ["The indices and the reflectance, at normal incidence, hold well below the gap and above the vibrations, and the polarisability is by Clausius and Mossotti's relation. A single permittivity is a mean over directions, and the single index and the reflectance follow from the mean electronic permittivity. The principal indices are listed lowest first, and the birefringence is their spread.", "Tensors have x along a and y in the plane of a and b, and a Born tensor is that of the atom at its site's listed position, with a row for each direction of the field. An element's sites are numbered in the structure's order.", "The structure's stability wasn't tested in HSE06.", "The remaining notes are on the crystal's structure and ground state.", "r²SCAN can choose the wrong magnetic order, or give one to a crystal that really has none."], "caution": "Some of these results are doubtful; see the notes after them.", "values": {"electronic_permittivity": 8.58, "refractive_index": 2.93, "principal_refractive_indices": [2.836, 2.91, 3.038], "birefringence": 0.202, "reflectance_below_the_gap": 0.241, "electronic_polarisability_Å3_per_formula_unit": 45.4, "electronic_permittivity_tensor": [[8.5, 0, 0.15], [0, 8.04, 0], [0.15, 0, 9.2]], "born_charges_e": [{"site": "Mn", "mean": 2.36, "tensor": [[2.57, 0, -0.01], [0, 3.28, 0], [0.11, 0, 1.22]]}, {"site": "In", "mean": 2.54, "tensor": [[1.76, 0, 0.04], [0, 1.6, 0], [0.07, 0, 4.26]]}, {"site": "Zr", "mean": 5.25, "tensor": [[6.65, 0, -0.02], [0, 5.71, 0], [0.09, 0, 3.38]]}, {"site": "S1", "mean": -3.07, "tensor": [[-2.52, 0, -1.03], [0, -3.88, 0], [-1.01, 0, -2.81]]}, {"site": "S2", "mean": -2.95, "tensor": [[-3.59, 0.19, 0.5], [0.55, -2.54, -0.32], [0.4, 0.31, -2.72]]}]}, "structure": {"cell": {"a": 6.409, "b": 11.139, "c": 7.728, "beta": 105.7}, "sites": [["Mn", "2a", 0, 0, 0], ["In", "4h", 0, 0.1645, 0.5], ["Zr", "4g", 0, 0.3334, 0], ["S", "4i", 0.2704, 0, 0.8084], ["S", "8j", 0.2338, 0.1708, 0.1968]], "relaxed_in": "r²SCAN", "starting_structure": "a calculated one from the Alexandria database"}, "ground_state": {"method": "r²SCAN", "program": "dft", "energy_above_hull_meV_per_atom": 40, "magnetic_order": "antiferromagnetic"}, "notes_on_the_results": {"notes": ["Those differ slightly, which adds to the error of any difference between the runs, and can by itself fail a check.", "The field's first k-mesh was too coarse, so HSE06's response is from a finer one.", "Where the gap without exact exchange is narrow or closed, as it is here, HSE06's electronic permittivity can be far off.", "The remaining notes are on the crystal's structure and ground state.", "Without a U, the gap in r²SCAN of a compound with moments on an open d shell can be several times too narrow."]}, "run_times": {"this_property": ["HSE06 single point (22 atoms, 16 k-points, spin-polarised): 33 s on 16 vCPUs (AMD EPYC).", "HSE06 DFPT permittivity and Born charges with their ground state (22 atoms, 16 k-points, spin-polarised): 55 min on 32 vCPUs (Intel Xeon).", "PBEsol+U single point, 4 runs (22 atoms, spin-polarised): from 11 s to 21 s (both of those: 12 k-points, light settings) on 4 vCPUs, summing to 61 s.", "PBEsol+U single point (22 atoms, 80 k-points, spin-polarised): 20 s on 16 vCPUs (Intel Xeon).", "PBEsol+U search for the lowest filling of the orbitals, 2 runs (22 atoms, 9 k-points, spin-polarised, light settings): 10 to 18 s each on 4 vCPUs.", "PBEsol+U single point with band energies, 2 runs (22 atoms, 80 k-points, spin-polarised): 25 s (bands at 75 k-points) and 32 s (bands at 44 k-points) on 16 vCPUs.", "HSE06 DFPT permittivity and Born charges with their ground state (22 atoms, 75 k-points, further k-points of its own for the field's response, spin-polarised): 81 min on 32 vCPUs (Intel Xeon).", "Together these used 73 vCPU-hours."]}}